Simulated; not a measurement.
{"formula": "BaLaPd2Sn4", "space_group": "Amm2", "property": "optical response and colour of a metal", "method": {"name": "r²SCAN", "program": "dft", "known_error": "In our tests on 21 metals, its reflectance near 633 nm missed the measured one by 4 percentage points in the median, but by 19 to 28 in copper, TiN and AuAl₂, and in an earlier test by 38 in VN."}, "notes": ["The spectrum is that of independent particles, without local fields or spin–orbit coupling. The free electrons' damping isn't calculated, but taken as 0.1 eV. The transitions between bands are smeared by 0.1 eV, and their lifetimes, which would smooth peaks and dips, are left out.", "A reflectance is a flat surface's at normal incidence, and the colour is that of its mirror reflection in daylight. They and ε are means over polarisations. The film is free-standing and has that mean ε, and the sunlight is AM1.5G. The sphere is far smaller than the wavelength, and a value for a range is a mean over photon energy.", "r²SCAN misplaces the f levels of La, so the transitions from or to them are unreliable.", "The lowest plasmon is taken as the first energy at which ε₁ rises through zero with an ε₂ under 2, or under 5 if that zero is sharp. The strongest peak of energy loss can lie far higher. Over 8 eV ε₁ often grazes zero, so the plasmon can be many eV wide, and another zero could have counted. Its energy hasn't been tested against measurement."], "values": {"unscreened_plasma_energy_of_free_electrons_eV": 4.27, "least_unscreened_plasma_energy_over_polarisations_eV": 2.97, "polarisation_of_plasmon_and_onset": "along a", "lowest_plasmon_eV": 11.67, "interband_onset_eV": null, "reflectance_percent": {"450 nm": 45, "550 nm": 48, "633 nm": 47, "650 nm": 48}, "permittivity_at_633_nm": {"ε1": 0.87, "ε2": 14}, "interband_ε2": {"0.5 eV": 44, "0.75 eV": 27, "1 eV": 18, "1.25 eV": 15, "1.5 eV": 15, "2 eV": 14, "3 eV": 11, "5 eV": 7.4}, "colour_CIELAB": {"L*": 74, "a*": -1, "b*": 2, "C*": 2}, "sunlight_absorbed_by_an_opaque_piece_percent": 47, "daylight_through_a_10_nm_film_percent": 31, "width_of_hyperbolic_range_eV": 0.0, "absorption_of_a_small_sphere_in_water_um2_per_um3": {"400 to 700 nm": 19, "700 to 1350 nm": 8.2}, "mean_interband_ε2_from_800_to_2500_nm": 22}, "structure": {"cell": {"a": 4.675, "b": 4.699, "c": 19.427}, "sites": [["Ba", "2a", 0, 0, 0], ["La", "2b", 0.5, 0, 0.2207], ["Pd", "2a", 0, 0, 0.7859], ["Pd", "2b", 0.5, 0, 0.4277], ["Sn", "2a", 0, 0, 0.3568], ["Sn", "2a", 0, 0, 0.6527], ["Sn", "2b", 0.5, 0, 0.5679], ["Sn", "2b", 0.5, 0, 0.8557]], "relaxed_in": "r²SCAN", "starting_structure": "a calculated one from the Open Quantum Materials Database"}, "ground_state": {"method": "r²SCAN", "program": "dft", "energy_above_hull_meV_per_atom": 9, "magnetic_order": "none"}, "notes_on_the_results": {"notes": ["The free electrons' plasma energy is 4.27 eV (5.0 along a, 4.5 along b and 3.0 along c). The plasmon is given for light polarised along a, where the crystal conducts best. That polarisation's ε₁ first rises through zero at 2.04 eV, but with an ε₂ of 13 that is too damped to count as a plasmon. The lowest zero that is sharp, or has little loss, is the plasmon at 11.67 eV.", "For light polarised along a, the ε₂ of the transitions between bands is already over 1 at 0.3 eV, the lowest energy that is looked at, so no onset is given. A clear window, in which it stays under 1 just above the plasmon, is looked for only where the plasmon lies under 5 eV.", "At 633 nm, by axis, ε is −1.7 + 14i along a, 0.47 + 14i along b and 3.8 + 14i along c. Depending on the polarisation, it reflects 50% along a, 47% along b and 44% along c, a contrast of 6 points.", "The absorption of a small sphere of it in water has no strong, clear peak between 0.5 and 5 eV, but rises to 65 μm² per μm³ by 5 eV. The sphere's plasmon needs ε₁ near −3.5 and a small ε₂.", "From 2.12 eV to 5.16 eV, ε₁ is negative for one polarisation and positive for another, and that is the widest of several such stretches. But to count as hyperbolic it has to be larger in size than ε₂ in both, and no such range is 0.05 eV wide. Within that stretch it comes nearest at 2.48 eV, where ε is −3.7 + 14i along a, 0.05 + 10i along b and 3.9 + 13i along c."]}, "run_times": {"this_property": ["r²SCAN single point with independent-particle optics (8 atoms, 270 k-points, 135-point k-mesh for the optics, 144 bands, k·p interpolation between the k-points): 2.6 min on 4 vCPUs (AMD EPYC)."]}}